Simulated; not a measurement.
{"defect": "interstitial O", "place": "8.0 Å into the Si from interface 2, the lower (001) face of Si under HfO₂", "stack": "HfO₂ on Si(001)", "series": ["interstitial O in a stack of HfO₂ on Si(001), by its depth at interface 1, the upper (001) face of Si under HfO₂"], "model": "The clean cell has 237 atoms and is 10.9 × 10.9 Å in the plane. It repeats 17 Å of Si and 14 Å of amorphous HfO₂, with no vacuum. The cell is a periodic stack of 17 Å of Si(001), at its own r²SCAN lattice in the plane, and 14 Å of amorphous HfO₂, of about 10.0 g/cm³. The channel's two faces have 24 Si–O and 4 Si–H bonds, and 2 Si–Si between their own atoms. The film has just enough oxygen to close every shell. The learned potentials NEP89 and PET-MAD melted the film and cooled it over about 160 ps, with restraints that kept the faces' chosen bonds, the layers and a small dipole, and kept it from crystallising. It was chosen from several such quenches for a clean gap and a weak field in the channel, in r²SCAN. r²SCAN made and undid 24 defects in it, to let it settle, and relaxed its atoms and its period. A real interface has many local structures, and this is only one model.", "method": "Plane-wave PAW DFT in our DFT code, with waves that fade out about a cutoff of 510 eV and end at 561, the one k-point (¼, ¼, ¼) and 0.01 eV of Gaussian smearing. The meta-GGA r²SCAN and the screened hybrid HSE06 each relaxed all the atoms, at a fixed lattice. The learned potential PET-MAD, which knows no charge, relaxed 68 starts near this site and proposed 30 forms. Rough neutral single points, and then the relaxed states' orbitals, suggested which charges could be stable with the Fermi level between about -0.2 and 1.4 eV on HSE06's scale below. No charge past ±4 was tried, nor past ±2 in a cell that differs from the clean one only by an O atom or an added H. r²SCAN relaxed the likeliest forms, and some that were built by rule, with the charge +1, 0 or −2. In each charge that it held, it also relaxed any new form among the lowest two that another learned potential found from those forms and 32 or more distortions. That search had two rounds, whose starts and forms are counted together, repeats included. The second had more and other distortions, and handed up to twice as many forms to r²SCAN. HSE06 relaxed the lowest of them and further starts, with the charge +1 or 0. Each charge's lowest state was then solved again, in every functional, with a free spin and a search for lower electronic states. A charge counts only if it stays at the defect. Its periodic images are removed by this study's own solution of Komsa and Pasquarello's model, with a Gaussian charge and a fitted dipole between layers of calculated permittivity, lined up at the far atoms. As a check, HSE06 relaxed each state again in a cell of twice the area, without that search. A layer's band edges are calculated apart, in the same functional on a k-mesh, and lined up by the potential at its inner atoms. They are the bulk material's, and lack a thin layer's confinement, though a monolayer's are those of the lone sheet. A crystal's have r²SCAN's shift from spin–orbit coupling, which nothing else has, and a glass's lie in the tails of its bands. No energy has vibrations or temperature.", "known_errors": "Against 10 measured levels of dangling bonds at Si and SiC under SiO₂, HSE06 was 0.58 eV off on average (28% of the gap). That failed our check, as it did no better between like cases than predicting no change. On Si its +1/0 levels were on average 0.31 eV too low (28%), and its 0/−1 levels 0.13 eV too high (12%). On SiC those of a C adatom over a second-layer C, which may not be the measured centre, were 2.01 eV too high (62%). Against 46 measured levels of main-group defects in bulk crystals, placed in the middle of such stacks' channels, HSE06 gave a value for 43, and was 0.13 eV off on average (7% of the gap). That missed our marks, but beat predicting no change between like cases. Against 24 measured levels of transition metals placed likewise, HSE06 was 0.18 eV off on average (13% of the gap). That passed our check. Against 9 measured levels in insulators, which are less surely assigned, HSE06 gave a value for 7, and was 0.54 eV off on average (8% of the insulator's calculated gap), mostly too low. That missed our marks, but beat predicting no change between like cases. Against 36 measured valence offsets at insulators, HSE06 was 0.73 eV off on average (36% of their size), mostly too low. That missed our marks, but beat predicting no change between like cases. HSE06's isotropic hyperfine couplings were a median of 22% from 9 measured ones. That missed our marks, but beat predicting no change between like cases. This stack's HSE06 barrier for holes from Si into amorphous HfO₂, as a mean over its interfaces, is 0.20 eV (8%) under the median of 6 laboratories' measurements, which span 0.6 eV. This stack's HSE06 barrier for electrons from the valence edge of Si into amorphous HfO₂, as a mean over its interfaces, is 0.07 eV (2%) under one laboratory's measurement. A 4×4 k-mesh moved r²SCAN's formation energies of seven defects by up to 0.03 eV (about 1%) in a stack on Si that is 12 Å wide, and a Si vacancy's by 0.18 eV (about 5%) in one of 11 Å. The search for forms had one round unless the method says two, and it can miss a lower one, above all in a glass. After one round, a harder search put some charge over 0.1 eV lower in r²SCAN in 18 of 70 random defects, by 0.55 eV on average (19% of those formation energies) and up to 1.3. After two, a third round did so in 8 of 50 others, by 0.47 eV on average (23% of those formation energies) and up to 1.0. A state with fewer than two unpaired electrons had our DFT code's light search for lower electronic states, and its standard one lowered none of 180 such states. In 139 defects, VASP's r²SCAN levels on the same structures differed by 0.02 eV on average (0.8% of the first layer's HSE06 gap).", "notes": ["A cell of twice the area moves HSE06's energy of charge 0 by +0.16 eV, so the values aren't converged to better than that.", "None of the other charges that were tried gave HSE06 a deep level in that range. This cell can't show a shallow level."], "conventions": "Edges, levels and orbitals count from each functional's own valence edge of Si, where that layer comes nearest to the defect. A formation energy has the Fermi level there, and exchanges atoms with O₂ molecules. Atoms keep their numbers in the clean stack. The near atoms' places count from the defect's centre, with z across the layers. Each is at its periodic image nearest that, so a bond may cross the cell's edge. An IAO charge is an atom's charge in our DFT code's intrinsic atomic orbitals.", "band_edges_eV": {"HSE06": {"Si": {"valence": 0.0, "conduction": 1.13}, "amorphous HfO₂": {"valence": -2.78, "conduction": 2.78}}, "HISS": {"Si": {"valence": 0.0, "conduction": 1.41}, "amorphous HfO₂": {"valence": -3.13, "conduction": 3.23}}, "TASK": {"Si": {"valence": 0.0, "conduction": 1.0}, "amorphous HfO₂": {"valence": -2.51, "conduction": 2.81}}, "r²SCAN": {"Si": {"valence": 0.0, "conduction": 0.76}, "amorphous HfO₂": {"valence": -2.25, "conduction": 2.19}}, "G₀W₀ from HSE06, in the bulk crystal, on HSE06's scale, with no like correction to the defect's levels": {"known_error": "G₀W₀'s edges aren't shown to be better than the hybrids'. It has no vertex terms or vibrations, its gap of Si is 1.41 eV, or 26% over the 1.12 measured at room temperature, and a start from r²SCAN made seven crystals' gaps 6 to 15% narrower.", "Si": {"valence": -0.55, "conduction": 0.86}}}, "lowest held charges as the Fermi level rises through the gap of Si": {"HSE06": ["0"], "HISS": ["0"], "TASK": ["0"], "r²SCAN": ["0"]}, "charge_states": [{"charge": "0", "formation_energy_eV": {"HSE06": -2.75, "HISS": -3.01, "r²SCAN": -2.93}, "in_HSE06": {"net_spin_moment_mu_B": 0, "atoms": [{"atom": "O238", "bonds_angstrom": {"Si43": 1.612, "Si52": 1.613}, "bond_angles_degrees": [162.2], "iao_charge": -0.92}, {"atom": "Si43", "bonds_angstrom": {"O238": 1.612, "Si51": 2.33, "Si35": 2.335, "Si36": 2.336}, "bond_angles_degrees": [98.1, 100.4, 110.6, 114.4, 115.3, 115.5], "iao_charge": 0.57, "iao_charge_in_the_clean_stack": 0.0}, {"atom": "Si52", "bonds_angstrom": {"O238": 1.613, "Si42": 2.328, "Si60": 2.332, "Si57": 2.345}, "bond_angles_degrees": [95.6, 104.9, 107.0, 113.7, 115.5, 117.1], "iao_charge": 0.57, "iao_charge_in_the_clean_stack": 0.0}], "new_bonds_angstrom": {"Si43–O238": 1.61, "Si52–O238": 1.61}, "broken_bonds_angstrom": {"Si43–Si52": 3.19}, "largest_move_of_a_host_atom_angstrom": {"within 5 Å": 0.42, "beyond": 0.14}, "included_correction_for_periodic_images_eV": 0.0, "near_atoms_angstrom": {"O238": [0.0, 0.0, 0.0], "Si43": [-1.02, 0.71, -1.03], "Si52": [0.81, -1.12, 0.84], "Si60": [2.08, 0.4, 2.07], "Si51": [-2.28, 1.9, 0.52], "Si36": [0.48, 1.97, -2.3], "Si42": [1.98, -2.34, -0.76], "Si57": [-0.78, -2.38, 2.01], "Si35": [-2.2, -0.9, -2.25], "Si59": [-0.77, 3.14, 1.86], "Si55": [3.25, 1.78, 0.55], "Si68": [0.59, 1.79, 3.25], "Si44": [1.89, 3.16, -0.83], "Si28": [1.88, 0.51, -3.47], "Si39": [3.25, -0.88, -2.13], "Si64": [-3.51, 0.42, 1.9], "Si67": [-2.13, -0.93, 3.29]}}, "change of HSE06's formation energy in a cell of twice the area, eV": 0.16, "higher_forms_without_the_electronic_search": {"r²SCAN": [{"eV_higher": 0.04, "net_spin_moment_mu_B": 0, "new_bonds_angstrom": {"Si42–O238": 1.61, "Si52–O238": 1.61}, "broken_bonds_angstrom": {"Si42–Si52": 3.19}}, {"eV_higher": 0.09, "net_spin_moment_mu_B": 0, "new_bonds_angstrom": {"Si47–O238": 1.61, "Si55–O238": 1.61}, "broken_bonds_angstrom": {"Si47–Si55": 3.19}}, {"net_spin_moment_mu_B": 0, "new_bonds_angstrom": {"Si52–O238": 1.62, "Si60–O238": 1.62}, "broken_bonds_angstrom": {"Si52–Si60": 3.17}}]}}], "to_add_to_HSE06's_formation_energies_eV": {"with O from amorphous HfO₂ that is in equilibrium with the element Hf": 5.2}, "charges_tried_and_not_held": {"HSE06": {"+1": "a hole lay in the stack's own filled states, wholly or in part"}, "r²SCAN": {"+1": "a hole lay in the stack's own filled states, wholly or in part", "−2": "an electron lay in the stack's own empty states, wholly or in part"}}, "agreement_of_the_functionals": {"formation_energies_of_one_sign": "1 of 1"}, "run_times": ["r²SCAN relaxation in our DFT code (237 atoms): 120 s on 16 vCPUs (AMD EPYC).", "search of the defect's forms with the learned potential PET-MAD, 2 runs (238 atoms): 359 to 514 s each on 16 vCPUs (AMD EPYC).", "r²SCAN single point with a search for lower states in our DFT code (237 atoms): 243 s on 16 vCPUs (AMD EPYC).", "r²SCAN rough single points on the proposed forms in our DFT code, 5 runs (238 atoms): 156 to 326 s each on 16 vCPUs (AMD EPYC 9755, Intel Xeon 6975P-C).", "r²SCAN relaxation in our DFT code, 10 runs (238 atoms): 13 to 22 s each on one H100.", "relaxations with a learned potential, and not DFT, 2 runs (238 atoms): 5 to 10 s each on one shared H100.", "r²SCAN single point with a search for lower states in our DFT code (238 atoms): 17 s on one H100.", "HSE06 relaxation in our DFT code (237 atoms): 712 s on 16 vCPUs (AMD EPYC).", "HSE06 single point with a search for lower states in our DFT code (237 atoms): 1,194 s on 32 vCPUs (AMD EPYC).", "HSE06 relaxation in our DFT code, 3 runs (238 to 475 atoms): 22 to 60 s each on one H100.", "HSE06 single point with a search for lower states in our DFT code (238 atoms): 62 s on one H100.", "HISS single point with a search for lower states in our DFT code (238 atoms): 82 s on one H100.", "HISS single point with a search for lower states in our DFT code (237 atoms): 1,365 s on 32 vCPUs (AMD EPYC).", "TASK single point with a search for lower states in our DFT code (238 atoms): 19 s on one H100.", "TASK single point with a search for lower states in our DFT code (237 atoms): 240 s on 16 vCPUs (AMD EPYC).", "HSE06 relaxation in our DFT code (474 atoms): 61 s on one H200."]}